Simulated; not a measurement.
{"series": "β-hydride elimination, as the crystal changes (reaction: Ga(C₂H₅)₂* → GaC₂H₅* + H* + C₂H₄(g); face: (110); cover of the other sites: none; site: two bonded surface atoms; group's atom: the anion; other atom's group: H)", "what_changes": "the crystal", "about": "These values are gathered from the members' own records, and the series may have further members that aren't given here. A pair of members is compared in the methods that have both. The methods disagree on it if two put it in opposite orders, each by more than any stated margin, and it's otherwise too close to tell if one is within that margin. Signs are counted likewise. A percentage is null where the mean size is within the margin. Agreement between methods doesn't show that they're right.", "quantities": [{"quantity": "the barrier from the lowest earlier minimum on the surface to the saddle, in eV", "methods_and_checks": ["Plane-wave PAW DFT on slabs in the DFT code, with no zero-point terms. A learned potential proposed the structures, r²SCAN+rVV10 converged them, and any other method is a single point on those. Too few measurements were found to check this sort of step. Against 2 barriers to ethylene's leaving from ethyl groups on Si(001), with and without Ge, with zero-point terms added and the lowest of our mechanisms for each, r²SCAN+rVV10 was off by 0.06 eV on average (3% of their mean size), and too high in 1. On the same structures the error was 0.17 eV (9%) in HSE06-D3(BJ), 0.16 eV (8%) in rev-vdW-DF2, 0.59 eV (31%) in RPBE. Both references rest on desorption peaks with an assumed prefactor, and are uncertain by about 15%. RPBE has no dispersion term, so can put a state that dispersion binds, as it does a large adsorbed molecule, far too high. The methods' agreement is therefore also counted without it."], "members": [{"member": "AlAs, at two bonded surface atoms (Al–H and As–Ga(C₂H₅)₂)", "r²SCAN+rVV10": 1.25, "HSE06-D3(BJ)": 1.41, "rev-vdW-DF2": 1.19, "RPBE": 1.28, "ωB97M-V": 1.54}, {"member": "GaAs, at two bonded surface atoms (Ga–H and As–Ga(C₂H₅)₂)", "note": "Its own record lists a doubt.", "r²SCAN+rVV10": 1.31, "HSE06-D3(BJ)": 1.46, "rev-vdW-DF2": 1.25, "RPBE": 1.39, "ωB97M-V": 1.6}, {"member": "GaSb, at two bonded surface atoms (Ga–H and Sb–Ga(C₂H₅)₂)", "note": "Its own record lists a doubt.", "r²SCAN+rVV10": 1.35, "HSE06-D3(BJ)": 1.52, "rev-vdW-DF2": 1.29, "RPBE": 1.43, "ωB97M-V": 1.66}, {"member": "InAs, at two bonded surface atoms (In–H and As–Ga(C₂H₅)₂)", "note": "Its own record lists a doubt.", "r²SCAN+rVV10": 1.73, "HSE06-D3(BJ)": 1.91, "rev-vdW-DF2": 1.65, "RPBE": 1.63, "ωB97M-V": 1.99}, {"member": "InP, at two bonded surface atoms (In–H and P–Ga(C₂H₅)₂)", "note": "Its own record lists a doubt. Its largest rise ends at a product far above its lowest.", "r²SCAN+rVV10": 1.74, "HSE06-D3(BJ)": 1.86, "rev-vdW-DF2": 1.66, "RPBE": 1.75, "ωB97M-V": 1.95}], "agreement": {"margin": 0.03, "all methods but RPBE": {"on_each_member's_sign": {"agree": 5, "disagree": 0}, "on_each_pair's_order": {"agree": 9, "disagree": 0, "too_close_to_tell": 1}}, "all methods": {"on_each_member's_sign": {"agree": 5, "disagree": 0}, "on_each_pair's_order": {"agree": 9, "disagree": 1}}, "HSE06-D3(BJ) against r²SCAN+rVV10": {"on_each_member's_sign": {"agree": 5, "disagree": 0}, "on_each_pair's_order": {"agree": 9, "disagree": 0, "too_close_to_tell": 1}, "mean_difference": 0.156, "mean_absolute_difference_as_percent_of_the_mean_size": 10.6, "mean_absolute_difference_in_changes_between_members_as_percent_of_their_mean_size": 10.0}, "rev-vdW-DF2 against r²SCAN+rVV10": {"on_each_member's_sign": {"agree": 5, "disagree": 0}, "on_each_pair's_order": {"agree": 9, "disagree": 0, "too_close_to_tell": 1}, "mean_difference": -0.068, "mean_absolute_difference_as_percent_of_the_mean_size": 4.6, "mean_absolute_difference_in_changes_between_members_as_percent_of_their_mean_size": 4.3}, "ωB97M-V against r²SCAN+rVV10": {"on_each_member's_sign": {"agree": 5, "disagree": 0}, "on_each_pair's_order": {"agree": 9, "disagree": 0, "too_close_to_tell": 1}, "mean_difference": 0.272, "mean_absolute_difference_as_percent_of_the_mean_size": 18.4, "mean_absolute_difference_in_changes_between_members_as_percent_of_their_mean_size": 16.4}, "RPBE against r²SCAN+rVV10": {"on_each_member's_sign": {"agree": 5, "disagree": 0}, "on_each_pair's_order": {"agree": 9, "disagree": 0, "too_close_to_tell": 1}, "mean_difference": 0.02, "mean_absolute_difference_as_percent_of_the_mean_size": 4.1, "mean_absolute_difference_in_changes_between_members_as_percent_of_their_mean_size": 30.7}}}, {"quantity": "the largest rise on the whole way from the reactants to the products, any desorption included, in eV", "methods_and_checks": ["Plane-wave PAW DFT on slabs in the DFT code, with no zero-point terms. A learned potential proposed the structures, r²SCAN+rVV10 converged them, and any other method is a single point on those. Too few measurements were found to check this sort of step. Against 2 barriers to ethylene's leaving from ethyl groups on Si(001), with and without Ge, with zero-point terms added and the lowest of our mechanisms for each, r²SCAN+rVV10 was off by 0.06 eV on average (3% of their mean size), and too high in 1. On the same structures the error was 0.17 eV (9%) in HSE06-D3(BJ), 0.16 eV (8%) in rev-vdW-DF2, 0.59 eV (31%) in RPBE. Both references rest on desorption peaks with an assumed prefactor, and are uncertain by about 15%. RPBE has no dispersion term, so can put a state that dispersion binds, as it does a large adsorbed molecule, far too high. The methods' agreement is therefore also counted without it."], "members": [{"member": "AlAs, at two bonded surface atoms (Al–H and As–Ga(C₂H₅)₂)", "r²SCAN+rVV10": 1.36, "HSE06-D3(BJ)": 1.5, "rev-vdW-DF2": 1.19, "RPBE": 1.28, "ωB97M-V": 1.54}, {"member": "GaAs, at two bonded surface atoms (Ga–H and As–Ga(C₂H₅)₂)", "note": "Its own record lists a doubt.", "r²SCAN+rVV10": 1.45, "HSE06-D3(BJ)": 1.57, "rev-vdW-DF2": 1.26, "RPBE": 1.39, "ωB97M-V": 1.6}, {"member": "GaSb, at two bonded surface atoms (Ga–H and Sb–Ga(C₂H₅)₂)", "note": "Its own record lists a doubt.", "r²SCAN+rVV10": 1.49, "HSE06-D3(BJ)": 1.64, "rev-vdW-DF2": 1.3, "RPBE": 1.43, "ωB97M-V": 1.66}, {"member": "InAs, at two bonded surface atoms (In–H and As–Ga(C₂H₅)₂)", "note": "Its own record lists a doubt.", "r²SCAN+rVV10": 1.73, "HSE06-D3(BJ)": 1.91, "rev-vdW-DF2": 1.65, "RPBE": 1.63, "ωB97M-V": 1.99}, {"member": "InP, at two bonded surface atoms (In–H and P–Ga(C₂H₅)₂)", "note": "Its own record lists a doubt. Its largest rise ends at a product far above its lowest.", "r²SCAN+rVV10": 1.98, "HSE06-D3(BJ)": 2.07, "rev-vdW-DF2": 1.79, "RPBE": 1.75, "ωB97M-V": 2.02}], "agreement": {"margin": 0.03, "all methods but RPBE": {"on_each_member's_sign": {"agree": 5, "disagree": 0}, "on_each_pair's_order": {"agree": 9, "disagree": 0, "too_close_to_tell": 1}}, "all methods": {"on_each_member's_sign": {"agree": 5, "disagree": 0}, "on_each_pair's_order": {"agree": 9, "disagree": 0, "too_close_to_tell": 1}}, "HSE06-D3(BJ) against r²SCAN+rVV10": {"on_each_member's_sign": {"agree": 5, "disagree": 0}, "on_each_pair's_order": {"agree": 10, "disagree": 0}, "mean_difference": 0.136, "mean_absolute_difference_as_percent_of_the_mean_size": 8.5, "mean_absolute_difference_in_changes_between_members_as_percent_of_their_mean_size": 13.8}, "rev-vdW-DF2 against r²SCAN+rVV10": {"on_each_member's_sign": {"agree": 5, "disagree": 0}, "on_each_pair's_order": {"agree": 10, "disagree": 0}, "mean_difference": -0.164, "mean_absolute_difference_as_percent_of_the_mean_size": 10.2, "mean_absolute_difference_in_changes_between_members_as_percent_of_their_mean_size": 15.8}, "ωB97M-V against r²SCAN+rVV10": {"on_each_member's_sign": {"agree": 5, "disagree": 0}, "on_each_pair's_order": {"agree": 9, "disagree": 0, "too_close_to_tell": 1}, "mean_difference": 0.16, "mean_absolute_difference_as_percent_of_the_mean_size": 10.0, "mean_absolute_difference_in_changes_between_members_as_percent_of_their_mean_size": 30.9}, "RPBE against r²SCAN+rVV10": {"on_each_member's_sign": {"agree": 5, "disagree": 0}, "on_each_pair's_order": {"agree": 10, "disagree": 0}, "mean_difference": -0.106, "mean_absolute_difference_as_percent_of_the_mean_size": 6.6, "mean_absolute_difference_in_changes_between_members_as_percent_of_their_mean_size": 25.0}}}, {"quantity": "the reaction energy, in eV", "methods_and_checks": ["Plane-wave PAW DFT on slabs in the DFT code, with no zero-point terms. A learned potential proposed the structures, r²SCAN+rVV10 converged them, and any other method is a single point on those. Too few measurements were found to check this sort of step. Against 2 barriers to ethylene's leaving from ethyl groups on Si(001), with and without Ge, with zero-point terms added and the lowest of our mechanisms for each, r²SCAN+rVV10 was off by 0.06 eV on average (3% of their mean size), and too high in 1. On the same structures the error was 0.17 eV (9%) in HSE06-D3(BJ), 0.16 eV (8%) in rev-vdW-DF2, 0.59 eV (31%) in RPBE. Both references rest on desorption peaks with an assumed prefactor, and are uncertain by about 15%. RPBE has no dispersion term, so can put a state that dispersion binds, as it does a large adsorbed molecule, far too high. The methods' agreement is therefore also counted without it."], "members": [{"member": "AlAs, at two bonded surface atoms (Al–H and As–Ga(C₂H₅)₂)", "r²SCAN+rVV10": 1.07, "HSE06-D3(BJ)": 1.25, "rev-vdW-DF2": 0.92, "RPBE": 0.33, "ωB97M-V": 1.26}, {"member": "GaAs, at two bonded surface atoms (Ga–H and As–Ga(C₂H₅)₂)", "note": "Its own record lists a doubt.", "r²SCAN+rVV10": 1.2, "HSE06-D3(BJ)": 1.36, "rev-vdW-DF2": 1.02, "RPBE": 0.45, "ωB97M-V": 1.4}, {"member": "GaSb, at two bonded surface atoms (Ga–H and Sb–Ga(C₂H₅)₂)", "note": "Its own record lists a doubt.", "r²SCAN+rVV10": 1.27, "HSE06-D3(BJ)": 1.46, "rev-vdW-DF2": 1.07, "RPBE": 0.51}, {"member": "InAs, at two bonded surface atoms (In–H and As–Ga(C₂H₅)₂)", "note": "Its own record lists a doubt.", "r²SCAN+rVV10": 1.3, "HSE06-D3(BJ)": 1.44, "rev-vdW-DF2": 1.04, "RPBE": 0.52, "ωB97M-V": 1.52}, {"member": "InP, at two bonded surface atoms (In–H and P–Ga(C₂H₅)₂)", "note": "Its own record lists a doubt. Its largest rise ends at a product far above its lowest.", "r²SCAN+rVV10": 0.96, "HSE06-D3(BJ)": 1.08, "rev-vdW-DF2": 0.71, "RPBE": 0.18, "ωB97M-V": 1.13}], "agreement": {"margin": 0.03, "all methods but RPBE": {"on_each_member's_sign": {"agree": 5, "disagree": 0}, "on_each_pair's_order": {"agree": 8, "disagree": 0, "too_close_to_tell": 2}}, "all methods": {"on_each_member's_sign": {"agree": 5, "disagree": 0}, "on_each_pair's_order": {"agree": 8, "disagree": 0, "too_close_to_tell": 2}}, "HSE06-D3(BJ) against r²SCAN+rVV10": {"on_each_member's_sign": {"agree": 5, "disagree": 0}, "on_each_pair's_order": {"agree": 9, "disagree": 0, "too_close_to_tell": 1}, "mean_difference": 0.158, "mean_absolute_difference_as_percent_of_the_mean_size": 13.6, "mean_absolute_difference_in_changes_between_members_as_percent_of_their_mean_size": 20.5}, "rev-vdW-DF2 against r²SCAN+rVV10": {"on_each_member's_sign": {"agree": 5, "disagree": 0}, "on_each_pair's_order": {"agree": 8, "disagree": 0, "too_close_to_tell": 2}, "mean_difference": -0.208, "mean_absolute_difference_as_percent_of_the_mean_size": 17.9, "mean_absolute_difference_in_changes_between_members_as_percent_of_their_mean_size": 33.0}, "ωB97M-V against r²SCAN+rVV10": {"on_each_member's_sign": {"agree": 4, "disagree": 0}, "on_each_pair's_order": {"agree": 6, "disagree": 0}, "mean_difference": 0.195, "mean_absolute_difference_as_percent_of_the_mean_size": 17.2, "mean_absolute_difference_in_changes_between_members_as_percent_of_their_mean_size": 13.9}, "RPBE against r²SCAN+rVV10": {"on_each_member's_sign": {"agree": 5, "disagree": 0}, "on_each_pair's_order": {"agree": 9, "disagree": 0, "too_close_to_tell": 1}, "mean_difference": -0.762, "mean_absolute_difference_as_percent_of_the_mean_size": 65.7, "mean_absolute_difference_in_changes_between_members_as_percent_of_their_mean_size": 12.5}}}]}